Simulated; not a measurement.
{"formula": "RbVO(SO4)2", "space_group": "P2_12_12_1", "property": "refractive index and optical absorption", "method": {"name": "r²SCAN by independent particles, moved to HSE06's gap, without excitons, local fields, phonons or spin–orbit coupling", "program": "dft", "known_error": "In our tests on 54 crystals with direct gaps over 1.2 eV, it missed the refractive index measured below the gap by 3% on average, while Abbe numbers were about a quarter too high, and absorption near the edge was often only half the measured."}, "notes": ["The onsets share the error of HSE06's gap. In our tests on 25 oxides of early transition metals to which it gave 2 to 4 eV, HSE06 missed the measured gap, mostly an edge of absorption, by 0.4 eV on average, and was usually too wide.", "The remaining notes are on the crystal's structure and ground state.", "The gap in r²SCAN is typically 20 to 30% too narrow, by our tests."], "values": {"refractive_index_at_long_wavelengths": 1.79, "electronic_permittivity": 3.19, "refractive_index_at_589_nm": 1.85, "refractive_index_at_589_nm_by_polarisation": {"along a": 1.93, "along b": 1.79, "along c": 1.84}, "birefringence_at_long_wavelengths": 0.084, "birefringence_at_589_nm": 0.142, "abbe_number": 14, "onset_of_direct_absorption_at_1_per_μm_eV": 3.22, "onset_above_band_gap_eV": 0.01, "onset_of_direct_absorption_at_10_per_μm_eV": 3.62, "direct_absorption_at_589_nm_per_μm": 0, "efficiency_of_an_ideal_solar_cell_0.5_μm_thick_by_direct_absorption_percent": 2.6}, "structure": {"cell": {"a": 4.952, "b": 8.907, "c": 16.89}, "sites": [["Rb", "4a", 0.225, 0.0868, 0.0618], ["V", "4a", 0.2458, 0.1677, 0.3091], ["S", "4a", 0.2428, 0.3795, 0.5743], ["S", "4a", 0.2479, 0.7715, 0.3006], ["O", "4a", 0.0197, 0.1943, 0.2149], ["O", "4a", 0.0256, 0.9189, 0.8874], ["O", "4a", 0.0435, 0.3313, 0.7626], ["O", "4a", 0.0535, 0.5842, 0.1404], ["O", "4a", 0.2101, 0.2308, 0.8852], ["O", "4a", 0.2149, 0.5123, 0.012], ["O", "4a", 0.2428, 0.3325, 0.3394], ["O", "4a", 0.244, 0.0833, 0.762], ["O", "4a", 0.2427, 0.7764, 0.0542]], "relaxed_in": "r²SCAN", "starting_structure": "a calculated one from the Materials Cloud three-dimensional crystals database, as copied in the data set Massive Atomic Diversity"}, "ground_state": {"method": "r²SCAN", "program": "dft", "energy_above_hull_meV_per_atom": 0, "magnetic_order": "none"}, "notes_on_the_results": {"notes": ["Every transition is moved up by 1.26 eV, which makes the least direct gap 3.22 eV, as in HSE06. That is also its band gap.", "The transition across r²SCAN's least direct gap, at Γ, is weak: its Kane energy 2|p|²/m is 0.06 eV, as a mean over polarisations (0.12 along a, 0.00 along b and 0.06 along c). That is summed over the 4 transitions within about 0.03 eV of the lowest. The first transition at that point whose mean Kane energy is 1 eV or more lies 0.61 eV higher.", "Some polarisation reaches 1 per μm at 3.22 eV, and at 3.53 eV all of them do, a spread of 0.31 eV. By axis, it is first reached at 3.22 eV along a, 3.53 eV along b and 3.23 eV along c.", "Up to 10 eV, the mean ε₂, smoothed by 0.1 eV, has 6 peaks, of which the lowest in energy and the most prominent are 3.0 at 4.0 eV, 2.1 at 5.9 eV, 2.5 at 6.7 eV and 2.1 at 7.7 eV."]}, "run_times": {"this_property": ["HSE06 single point with band energies (52 atoms, 18 k-points, bands at 7 k-points): 84 s on 32 vCPUs (AMD EPYC).", "r²SCAN single point with independent-particle optics (52 atoms, 24 k-points, 354 bands, k·p interpolation between the k-points): 95 s on 16 vCPUs (AMD EPYC).", "r²SCAN single point with independent-particle optics (52 atoms, 24 k-points, 1 k-point for the optics, 94 empty bands): 67 s on 16 vCPUs (AMD EPYC).", "Together these used 88 vCPU-minutes."]}}